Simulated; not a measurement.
{"formula": "Sc2CrMn3", "space_group": "P6_3/mmc", "property": "magnetic ground state among collinear orders", "method": {"name": "r²SCAN", "program": "dft", "known_error": "On metals of V to Ni other than oxides and halides in our tests, it told rightly whether a magnet has a net moment or is an antiferromagnet in 82 of 96, made strong magnets' net moments 14% too large on average, and gave moments to 13 of 22 that have no magnetic order. Its competing phases and elements may have used any of our builds. Put on one zero, their energies agreed within 0.13 meV per atom in nine of ten, but about one magnetic run in fifty ended in another state."}, "notes": ["The moments are spins alone, and a site's is that within a sphere whose radius is about 0.4 of its atom's shortest bond.", "r²SCAN puts the magnetic metals Cr, Fe and Co too low in energy beside many of their compounds, so one that has been made can seem unstable, most of all where that element is among its competing phases.", "Plain r²SCAN's moments in the antiferromagnetic metals that we tested were about right where the measured ones are large, but 1 to 2 μB too high where those are about 2 μB or less. Plain r²SCAN also gives moments, small or large, to many metals that have no magnetic order.", "r²SCAN's large moments on Mn made several metals' volumes over 5% too large in our tests."], "caution": "Some of these results are doubtful; see the notes after them.", "values": {"magnetic_order": "antiferromagnetic", "kind_of_order_is_decided_in_this_method": true, "net_moment_μB_per_formula_unit": 0.0, "site_moments_μB": {"Cr": [3.16, -3.16], "Mn": [3.51, -3.51, 3.43, -3.43]}, "list_of_orders": [{"order": "the ground state's order (spins opposed in 2/3 of the Mn–Mn pairs at 2.59 Å and all of the Cr–Mn pairs at 2.65 Å)", "energy_meV_per_magnetic_atom": -417}, {"order": "spins opposed in 2/3 of the Mn–Mn pairs at 2.59 Å and 2/3 of the Cr–Mn pairs at 2.65 Å", "energy_meV_per_magnetic_atom": -379}, {"order": "Cr opposed to Mn (spins opposed in none of the Mn–Mn pairs at 2.59 Å and all of the Cr–Mn pairs at 2.65 Å)", "energy_meV_per_magnetic_atom": -373}, {"order": "parallel spins on Cr and Mn with Sc opposed", "energy_meV_per_magnetic_atom": 0}]}, "structure": {"cell": {"a": 5.285, "c": 8.587}, "sites": [["Sc", "4f", "1/3", "2/3", 0.0703], ["Cr", "2a", 0, 0, 0], ["Mn", "6h", 0.83, 0.66, 0.25]], "relaxed_in": "r²SCAN", "starting_structure": "a calculated one from the Alexandria database"}, "ground_state": {"method": "r²SCAN", "program": "dft", "energy_above_hull_meV_per_atom": 7}, "notes_on_the_results": {"notes": ["By their coarse meshes of k-points, the list's energies can be several meV off.", "Spins are opposed in 2/3 of the Mn–Mn pairs at 2.59 Å and in all of the Cr–Mn pairs at 2.65 Å.", "This is the lowest state found from 38 collinear starts. The list's distances and energies, per Cr or Mn atom, are from rougher runs with fewer k-points, on one structure close to the final one. With the two compared states relaxed and with the full k-points, this state lies 43 meV per Cr or Mn atom below the state that parallel spins led to. Some spins of a parallel start turned over by themselves, so there is no relaxed parallel state to compare with. The list leaves out further states, from −244 up.", "By our own fit to the orders' energies, the couplings compete. So a non-collinear order, which this search leaves out, is likely to be lower.", "In its magnetic order, a distortion strains the crystal by up to 0.6% and shifts atoms by up to 0.09 Å, which is averaged out in the structure that is given."]}}